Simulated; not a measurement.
{"formula": "SrAl2", "space_group": "Fd-3m", "property": "electron–phonon coupling and superconductivity", "method": {"name": "Harmonic phonons and their coupling to the electrons by linear response in r²SCAN, without spin–orbit coupling, and then the isotropic Eliashberg equations, with an assumed μ* of 0.13, the conventional value (arXiv:cond-mat/9604124), which we take at the phonons' root mean square energy", "program": "dft", "known_error": "In our tests on 39 superconductors it gave 0.3 to 5.5 times the measured transition temperature, and typically 1.3 times, on 20 its λ was typically 1.5 times the value inferred from experiment, and a few metals that hardly superconduct, or don't, got transitions of up to 12 K."}, "notes": ["The mesh of phonons stands for a supercell 14 Å wide. The electrons' smearing of 0.4 eV, with which the phonons were calculated, can hide a weak charge-density wave. For the sums over the Fermi surface, the phonons and their coupling were interpolated onto a much denser mesh.", "Our own script gets the gap at 0 K, which is Δ and not 2Δ, from the isotropic transition by Mitrović's fit, the coherence length from that gap, and the penetration depth from λ and the plasma energy, as means over directions for a crystal without defects.", "The remaining notes are on the crystal's structure and ground state.", "A real form can lie above another if it is made at high pressure or temperature. DFT can also misrank two forms, as r²SCAN puts rutile above anatase, and hcp Co above bcc."], "caution": "Some of these results are doubtful; see the notes after them.", "values": {"electron_phonon_coupling_lambda": 0.44, "lambda_by_the_element_that_moves": {"Sr": 0.13, "Al": 0.31}, "three_lowest_branches_share_of_lambda_percent": 14, "most_strongly_coupled_share_of_the_zone_that_gives_half_of_lambda_percent": 45, "superconducting_temperature_K": 0.71, "superconducting_temperature_at_other_mu_star_K": {"0.10": 1.5, "0.16": 0.28}, "superconducting_temperature_anisotropic_K": 0.71, "superconducting_temperature_by_mcmillans_formula_K": 0.81, "superconducting_temperature_by_allen_and_dynes_formula_K": 0.82, "superconducting_gap_meV": 0.11, "london_penetration_depth_nm": 44, "coherence_length_nm": 1000, "sommerfeld_coefficient_with_phonon_enhancement_mJ_per_K2_per_mol_of_formula_units": 4.5, "states_of_both_spins_at_fermi_level_per_eV_per_atom": 0.45, "plasma_energy_eV": 5.3, "root_mean_square_fermi_speed_1e6_m_per_s": 0.76, "coupling_weighted_logarithmic_mean_phonon_energy_meV": 20, "coupling_weighted_root_mean_square_phonon_energy_meV": 22, "lambda_times_mean_square_phonon_energy_meV2": 220, "phonon_energy_below_which_half_of_lambda_lies_meV": 24, "highest_phonon_energy_meV": 36}, "structure": {"origin_choice": 2, "cell": {"a": 8.262}, "sites": [["Sr", "8a", 0.125, 0.125, 0.125], ["Al", "16d", 0.5, 0.5, 0.5]], "relaxed_in": "r²SCAN", "starting_structure": "a calculated one from the Materials Project"}, "ground_state": {"method": "r²SCAN", "program": "dft", "energy_above_hull_meV_per_atom": 16, "magnetic_order": "none"}, "notes_on_the_results": {"notes": ["The anisotropic transition temperature is from equations that let the gap vary over the Fermi surface, and follow the density of states away from the Fermi level. At a quarter of that temperature, the middle 90% of the states at the Fermi level have gaps of 0.098 to 0.115 meV, a spread of 16% of their mean. With a transition under 1 K, that spread is unsure, and isn't among the values.", "With an eighth of the points on the mesh for the Fermi surface, λ comes out within 1%, and the transition within 0.1 K. The full mesh's density of states is within 3% of the converged one. The phonons' own mesh wasn't refined. At q = (0.5, 0.5, 0.5) in the reciprocal axes of the cell that is given, where a distortion would double the primitive cell, the phonons are merely interpolated, so an instability there could be missed.", "The remaining notes are on the crystal's structure and ground state.", "The crystal lies 16 meV per atom above another structure of this formula, one from the Materials Project in space group Imma."]}, "run_times": {"this_property": ["r²SCAN single point, 2 runs (6 atoms): 6 s (4×4×4 k-mesh) and 6 s (9×9×9 k-mesh) on 4 vCPUs (Intel Xeon).", "r²SCAN relaxation (6 atoms, 7×7×7 k-mesh, 2 steps): 9 s on 4 vCPUs (Intel Xeon).", "r²SCAN DFPT electron–phonon coupling with its ground state, Boltzmann resistivity and Eliashberg equations (6 atoms, 432 k-points, 16-point q-mesh, 8,192-point fine k- and q-mesh): 10 min on 16 vCPUs (Intel Xeon).", "Together these used 2.8 vCPU-hours."]}}